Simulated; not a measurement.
{"formula": "FePt2Cu", "space_group": "Pmmm", "property": "Bader charges", "method": {"name": "r²SCAN, with Bader's analysis of the density", "program": "our DFT code", "known_error": "In our tests on over 100 crystals, our DFT code's and VASP's mean charges of an element differed by 0.01 e in the median, and by about 0.3 e at most, in perchlorates, where our DFT code's match a calculation with all the electrons."}, "notes": ["A Bader charge is not an oxidation state: in a salt it's usually smaller, and in an alloy it also counts how the atoms share the space.", "Our own script averages the atoms' charges, and gives any maximum of the density on a bond between two like atoms of a non-metal or metalloid to those atoms.", "Electrons between the atoms, as in an electride, count as an atom's unless the density has a maximum there.", "The values leave out spin–orbit coupling.", "The remaining notes are on the crystal's structure and ground state.", "r²SCAN puts the magnetic metals Cr, Fe and Co too low in energy beside many of their compounds, so one that has been made can seem unstable, most of all where that element is among its competing phases.", "r²SCAN can give a metal moments that are too large, or that the real one lacks, and can choose the wrong order."], "caution": "The crystal's structure or ground state is in some doubt; see the notes after the results.", "values": {"mean_charges_e": {"Fe": 0.9, "Pt": -0.62, "Cu": 0.34}, "mean_basin_volumes_Å3": {"Fe": 9.7, "Pt": 17.4, "Cu": 10.2}}, "structure": {"cell": {"a": 2.77, "b": 3.555, "c": 5.562}, "sites": [["Fe", "1a", 0, 0, 0], ["Pt", "2t", 0.5, 0.5, 0.2511], ["Cu", "1c", 0, 0, 0.5]], "relaxed_in": "r²SCAN", "starting_structure": "a calculated one from the Alexandria database"}, "ground_state": {"method": "r²SCAN", "program": "our DFT code", "energy_above_hull_meV_per_atom": 16, "magnetic_order": "ferromagnetic"}, "notes_on_the_results": {"notes": ["The remaining notes are on the crystal's structure and ground state.", "The crystal lies 16 meV per atom above another structure of this formula, one from OQMD in space group I4/mmm."]}, "run_times": {"this_property": ["Our DFT code, r²SCAN single point with Bader charges (4 atoms, 3,808 k-points, spin-polarised): 52 s on 16 vCPUs (AMD EPYC)."]}}